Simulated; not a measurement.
{"formula": "Gd5Si3", "space_group": "P6_3/mcm", "property": "orbital make-up of the electronic states", "method": {"name": "r²SCAN, with Löwdin's projections of the states", "program": "our DFT code", "known_error": "In our tests on 61 crystals, our DFT code and VASP agreed within 0.05 eV on a centre and 1 point on a share nine times in ten, but another choice of orbitals often changes a share by 10 to 60% of itself, and typically moves a centre by 0.1 eV, or by 0.3 for an early metal's d and 0.7 for a metal's p."}, "notes": ["Our DFT code projects the states on free atoms' orbitals, made orthogonal by Löwdin's method, and our own script averages over energy, so counts and shares are approximate.", "A shell's centre is the mean energy of the middle 80% of its filled states, over all its element's atoms, and its marks are the means around their 10% and 90% points. Its count includes its share of the bonds, so a formally empty shell has one too.", "r²SCAN puts Gd's filled 4f states about 3 eV too high, and its empty ones too low.", "Energies are from the Fermi level, and states are counted down to −12 eV, or −17 for Gd 5d and Si 3p. A shell may have gaps between its marks, so its centre is a mean and needn't be a level. Weight in a distant band can pull a mark far out, and the centre too.", "Densities of states are of both spins, and are converged to about 5%, except beside narrow peaks and in dips. Those at the Fermi level are averaged over about 0.1 eV, so beside a steep edge they take in its tail.", "The rest of the states lies in shells that aren't named, such as most elements' outer s, or in no orbital, as between the atoms. Most metals' empty p shells aren't projected on, so their neighbours' counts and shares take in part of that weight.", "The d shell of Gd is wide enough to take in part of the neighbours' states, so its weight in the filled states and at the Fermi level can be too high.", "These states are calculated without spin–orbit coupling, which would split Gd 4f.", "The remaining notes are on the crystal's structure and ground state.", "A real form can lie above another if it is made at high pressure or temperature. DFT can also misrank two forms, as r²SCAN puts rutile above anatase, and hcp Co above bcc.", "r²SCAN can choose the wrong magnetic order in a metal."], "caution": "The crystal's structure or ground state is in some doubt; see the notes after the results.", "structure": {"cell": {"a": 8.615, "c": 6.364}, "sites": [["Gd", "4d", "1/3", "2/3", 0], ["Gd", "6g", 0.2614, 0, 0.25], ["Si", "6g", 0.6162, 0, 0.25]], "relaxed_in": "r²SCAN", "starting_structure": "a measured one from the Crystallography Open Database"}, "values": {"filled_shells": {"Gd 5d": {"electrons_per_atom": 2.1, "centre_eV": -1.86, "lower_mark_eV": -5.9, "upper_mark_eV": -0.4}, "Gd 4f": {"electrons_per_atom": 7.0, "centre_eV": -5.28, "lower_mark_eV": -5.4, "upper_mark_eV": -5.1}, "Si 3p": {"electrons_per_atom": 3.1, "centre_eV": -1.79, "lower_mark_eV": -3.2, "upper_mark_eV": -0.8}}, "states_at_the_fermi_level_per_eV_per_atom": 0.27, "mean_states_per_eV_per_atom_in_ranges_from_the_fermi_level": {"−1.5 to 0 eV": 0.83, "−0.3 to 0 eV": 0.34, "0 to 0.3 eV": 0.32, "0 to 1.5 eV": 0.77}, "shares_at_the_fermi_level_percent": {"Gd 5d": 86, "Si 3p": 9, "the rest": 4}, "states_at_the_fermi_level_per_eV_per_atom_of_its_element": {"Gd 5d": 0.38, "Gd 4f": 0.002, "Si 3p": 0.063}}, "ground_state": {"method": "r²SCAN", "program": "our DFT code", "energy_above_hull_meV_per_atom": 8, "magnetic_order": "ferromagnetic"}, "notes_on_the_results": {"notes": ["Within 1.5 eV of the Fermi level the density of states, per eV and atom and averaged over about 0.1 eV, is highest (1.98) at the upper end of that range. Within 1.5 eV of the Fermi level it is lowest (0.27) at the Fermi level.", "The remaining notes are on the crystal's structure and ground state.", "The crystal lies 8 meV per atom above another structure of this formula, one built by analogy with a form of Ce₅Si₃, in space group I4/mcm."]}, "run_times": {"this_property": ["Our DFT code, r²SCAN single point with density of states (16 atoms, 150 k-points, 891-point k-mesh for the density of states, spin-polarised): 1.7 min on 16 vCPUs (AMD EPYC)."]}}